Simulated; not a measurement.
{"material": "amorphous Ge₀.₇Si₀.₃O₁.₇₁N₀.₁₉ on 4H-SiC", "family": "amorphous insulators on GaN and silicon carbide", "design": {"channel": "4H-SiC", "host": "Ge", "guest": "Si", "share": 0.3, "nitrogen": 0.1}, "what": "one periodic stack of amorphous Ge₀.₇Si₀.₃O₁.₇₁N₀.₁₉ and 4H-SiC(0001), with two interfaces", "formula": "C120Ge26H24N8O74Si131", "method": "Quenched from the melt with the learned potential PET-MAD, and partly relaxed in r²SCAN with the channel's inner planes held. The barriers use this stack's line-up, HSE06 edges for the channel, and dielectric-dependent PBE0 edges for the vibrating glass. The channel is two mirrored halves, whose backs are capped with hydrogen and face each other across a gap.", "check_against_measurements": {"summary": "Barriers for holes were compared with 18 photoemission values from three groups, mostly of simple oxides on GaN. A change of insulator within one group's values was 0.63 eV off, against 1.03 eV for predicting no change, but among the metal oxides alone it was hardly better than predicting no change. Barriers for electrons failed the same check (1.6 eV off, no better than no change), and oxynitrides, the interface's own dipole and the other properties are unchecked.", "properties": {"barrier for holes": {"bar": "missed, with an error in a change of 0.63 eV, where 0.5 was allowed and predicting no change gives 1.03", "least_change_taken_as_resolved": "0.65 eV"}}, "failed": {"barrier for electrons": "an error in a change of 1.63 eV, against a bar of 0.50 and 1.60 for predicting no change"}}, "known_limit": "Against 12 measured cases on GaN and SiC, ten of this method's conduction edges were within about 0.8 eV, as often high as low. MgO's was about 3 eV too low, and that of an oxide of Al and Ti 1.5 eV too high. So a change in the barrier for electrons between insulators was no better than predicting none.", "caveats": ["By our own rule, a cell is partly crystallised if its cations' strongest Bragg peak is over half a perfect crystal's. Glassy ones have 0.15 to 0.4 of it, and some lie between.", "The hybrid's gaps of these glasses can miss those of real films by about 2 eV either way. Silica's is 9.9 eV against a measured 8.9 (Afanas'ev and Stesmans, 2000), and MgO's barriers on GaN are 2.3 eV for holes and 0.1 for electrons, against a measured 1.2 and 2.8 (Supardan and colleagues, 2019)."], "quench_ps": 14.1, "partly_crystallised": false, "strongest_bragg_peak_of_the_cations": 0.243, "barriers_ev": {"electrons": 0.707, "holes": 2.454}, "r2scan_gap_at_one_k_point_ev": 0.001, "largest_force_left_ev_angstrom": 0.042, "structure_from_learned_potential": {"lattice_angstrom": [[9.228, 5.328, 0.0], [-9.228, 5.328, 0.0], [0.0, 0.0, 48.113]], "sites_fractional": [["Si", 0.0005, 0.5046, 0.57], ["Si", 0.1627, 0.8416, 0.5709], ["Si", 0.9942, 0.9991, 0.569], ["Si", 0.1662, 0.3398, 0.5713], ["Si", 0.3336, 0.6724, 0.5687], ["Si", 0.3356, 0.176, 0.5695], ["Si", 0.496, 0.4984, 0.5694], ["Si", 0.664, 0.8357, 0.5687], ["Si", 0.4962, 0.006, 0.5715], ["Si", 0.6645, 0.3372, 0.5691], ["Si", 0.8307, 0.665, 0.5699], ["Si", 0.8316, 0.1665, 0.5695], ["C", 0.1656, 0.6734, 0.5569], ["C", 0.3311, 0.0043, 0.5571], ["C", 0.1638, 0.1705, 0.5577], ["C", 0.3313, 0.5031, 0.5563], ["C", 0.4986, 0.8393, 0.5569], ["C", 0.5005, 0.3369, 0.5547], ["C", 0.6645, 0.6676, 0.557], ["C", 0.8309, 0.0015, 0.5551], ["C", 0.6652, 0.1686, 0.5573], ["C", 0.8339, 0.5013, 0.5564], ["C", 0.9961, 0.8336, 0.5562], ["C", 0.9986, 0.3359, 0.5572], ["Si", 0.1662, 0.6682, 0.5176], ["Si", 0.333, 0.0005, 0.5178], ["Si", 0.1662, 0.1679, 0.5179], ["Si", 0.3327, 0.4999, 0.5174], ["Si", 0.4997, 0.8348, 0.5175], ["Si", 0.5, 0.3338, 0.5168], ["Si", 0.6664, 0.6667, 0.5176], ["Si", 0.8331, 0.0002, 0.5168], ["Si", 0.666, 0.1666, 0.5178], ["Si", 0.8336, 0.5002, 0.5174], ["Si", 0.9994, 0.8331, 0.5173], ["Si", 0.9999, 0.3336, 0.5177], ["C", 0.1667, 0.5, 0.5043], ["C", 0.3333, 0.8333, 0.5043], ["C", 0.1667, 1.0, 0.5043], ["C", 0.3333, 0.3333, 0.5043], ["C", 0.5, 0.6667, 0.5043], ["C", 0.5, 0.1667, 0.5043], ["C", 0.6667, 0.5, 0.5043], ["C", 0.8333, 0.8333, 0.5043], ["C", 0.6667, 1.0, 0.5043], ["C", 0.8333, 0.3333, 0.5043], ["C", 0.0, 0.6667, 0.5043], ["C", 0.0, 0.1667, 0.5043], ["Si", 0.1667, 0.5, 0.4649], ["Si", 0.3333, 0.8333, 0.4649], ["Si", 0.1667, 1.0, 0.4649], ["Si", 0.3333, 0.3333, 0.4649], ["Si", 0.5, 0.6667, 0.4649], ["Si", 0.5, 0.1667, 0.4649], ["Si", 0.6667, 0.5, 0.4649], ["Si", 0.8333, 0.8333, 0.4649], ["Si", 0.6667, 1.0, 0.4649], ["Si", 0.8333, 0.3333, 0.4649], ["Si", 0.0, 0.6667, 0.4649], ["Si", 0.0, 0.1667, 0.4649], ["C", 0.1667, 0.6667, 0.4518], ["C", 0.3333, 0.0, 0.4518], ["C", 0.1667, 0.1667, 0.4518], ["C", 0.3333, 0.5, 0.4518], ["C", 0.5, 0.8333, 0.4518], ["C", 0.5, 0.3333, 0.4518], ["C", 0.6667, 0.6667, 0.4518], ["C", 0.8333, 0.0, 0.4518], ["C", 0.6667, 0.1667, 0.4518], ["C", 0.8333, 0.5, 0.4518], ["C", 0.0, 0.8333, 0.4518], ["C", 0.0, 0.3333, 0.4518], ["Si", 0.1667, 0.6667, 0.4126], ["Si", 0.3333, 0.0, 0.4126], ["Si", 0.1667, 0.1667, 0.4126], ["Si", 0.3333, 0.5, 0.4126], ["Si", 0.5, 0.8333, 0.4126], ["Si", 0.5, 0.3333, 0.4126], ["Si", 0.6667, 0.6667, 0.4126], ["Si", 0.8333, 0.0, 0.4126], ["Si", 0.6667, 0.1667, 0.4126], ["Si", 0.8333, 0.5, 0.4126], ["Si", 0.0, 0.8333, 0.4126], ["Si", 0.0, 0.3333, 0.4126], ["C", 1.0, 0.5, 0.3996], ["C", 0.1667, 0.8333, 0.3996], ["C", 0.0, 0.0, 0.3996], ["C", 0.1667, 0.3333, 0.3996], ["C", 0.3333, 0.6667, 0.3996], ["C", 0.3333, 0.1667, 0.3996], ["C", 0.5, 0.5, 0.3996], ["C", 0.6667, 0.8333, 0.3996], ["C", 0.5, 1.0, 0.3996], ["C", 0.6667, 0.3333, 0.3996], ["C", 0.8333, 0.6667, 0.3996], ["C", 0.8333, 0.1667, 0.3996], ["Si", 1.0, 0.5, 0.3603], ["Si", 0.1667, 0.8333, 0.3603], ["Si", 0.0, 0.0, 0.3603], ["Si", 0.1667, 0.3333, 0.3603], ["Si", 0.3333, 0.6667, 0.3603], ["Si", 0.3333, 0.1667, 0.3603], ["Si", 0.5, 0.5, 0.3603], ["Si", 0.6667, 0.8333, 0.3603], ["Si", 0.5, 1.0, 0.3603], ["Si", 0.6667, 0.3333, 0.3603], ["Si", 0.8333, 0.6667, 0.3603], ["Si", 0.8333, 0.1667, 0.3603], ["C", 0.1667, 0.6667, 0.3471], ["C", 0.3333, 0.0, 0.3471], ["C", 0.1667, 0.1667, 0.3471], ["C", 0.3333, 0.5, 0.3471], ["C", 0.5, 0.8333, 0.3471], ["C", 0.5, 0.3333, 0.3471], ["C", 0.6667, 0.6667, 0.3471], ["C", 0.8333, 0.0, 0.3471], ["C", 0.6667, 0.1667, 0.3471], ["C", 0.8333, 0.5, 0.3471], ["C", 0.0, 0.8333, 0.3471], ["C", 0.0, 0.3333, 0.3471], ["H", 0.1667, 0.6667, 0.3249], ["H", 0.3333, 0.0, 0.3249], ["H", 0.1667, 0.1667, 0.3249], ["H", 0.3333, 0.5, 0.3249], ["H", 0.5, 0.8333, 0.3249], ["H", 0.5, 0.3333, 0.3249], ["H", 0.6667, 0.6667, 0.3249], ["H", 0.8333, 0.0, 0.3249], ["H", 0.6667, 0.1667, 0.3249], ["H", 0.8333, 0.5, 0.3249], ["H", 0.0, 0.8333, 0.3249], ["H", 0.0, 0.3333, 0.3249], ["Si", 0.9978, 0.5017, 0.0011], ["Si", 0.1632, 0.8367, 0.9989], ["Si", 0.0043, 0.0004, 0.0003], ["Si", 0.1696, 0.3342, 0.0014], ["Si", 0.3294, 0.6628, 0.9993], ["Si", 0.3397, 0.1699, 0.9987], ["Si", 0.5027, 0.5048, 0.0005], ["Si", 0.6697, 0.8349, 0.9989], ["Si", 0.4995, 0.9953, 0.9993], ["Si", 0.6648, 0.3326, 0.0003], ["Si", 0.8362, 0.6712, 1.0], ["Si", 0.8369, 0.173, 0.9988], ["C", 0.166, 0.6691, 0.0127], ["C", 0.3346, 0.001, 0.0124], ["C", 0.1716, 0.1681, 0.013], ["C", 0.3347, 0.5015, 0.0139], ["C", 0.4989, 0.8293, 0.0126], ["C", 0.5012, 0.3362, 0.0134], ["C", 0.6691, 0.6694, 0.0134], ["C", 0.836, 0.0048, 0.0121], ["C", 0.6669, 0.1658, 0.0127], ["C", 0.8306, 0.5003, 0.0133], ["C", 0.9998, 0.834, 0.0146], ["C", 0.0017, 0.3357, 0.0136], ["Si", 0.1668, 0.6676, 0.0519], ["Si", 0.3333, 0.0002, 0.0516], ["Si", 0.1679, 0.1666, 0.0521], ["Si", 0.3338, 0.5006, 0.0525], ["Si", 0.4996, 0.8323, 0.0517], ["Si", 0.5, 0.3337, 0.0522], ["Si", 0.6673, 0.6674, 0.0521], ["Si", 0.8336, 0.0009, 0.0516], ["Si", 0.6667, 0.1662, 0.0519], ["Si", 0.8326, 0.5002, 0.0523], ["Si", 1.0, 0.8333, 0.0526], ["Si", 0.9999, 0.3333, 0.0524], ["C", 0.1667, 0.5, 0.0653], ["C", 0.3333, 0.8333, 0.0653], ["C", 0.1667, 1.0, 0.0653], ["C", 0.3333, 0.3333, 0.0653], ["C", 0.5, 0.6667, 0.0653], ["C", 0.5, 0.1667, 0.0653], ["C", 0.6667, 0.5, 0.0653], ["C", 0.8333, 0.8333, 0.0653], ["C", 0.6667, 1.0, 0.0653], ["C", 0.8333, 0.3333, 0.0653], ["C", 0.0, 0.6667, 0.0653], ["C", 0.0, 0.1667, 0.0653], ["Si", 0.1667, 0.5, 0.1047], ["Si", 0.3333, 0.8333, 0.1047], ["Si", 0.1667, 1.0, 0.1047], ["Si", 0.3333, 0.3333, 0.1047], ["Si", 0.5, 0.6667, 0.1047], ["Si", 0.5, 0.1667, 0.1047], ["Si", 0.6667, 0.5, 0.1047], ["Si", 0.8333, 0.8333, 0.1047], ["Si", 0.6667, 1.0, 0.1047], ["Si", 0.8333, 0.3333, 0.1047], ["Si", 0.0, 0.6667, 0.1047], ["Si", 0.0, 0.1667, 0.1047], ["C", 0.1667, 0.6667, 0.1178], ["C", 0.3333, 0.0, 0.1178], ["C", 0.1667, 0.1667, 0.1178], ["C", 0.3333, 0.5, 0.1178], ["C", 0.5, 0.8333, 0.1178], ["C", 0.5, 0.3333, 0.1178], ["C", 0.6667, 0.6667, 0.1178], ["C", 0.8333, 0.0, 0.1178], ["C", 0.6667, 0.1667, 0.1178], ["C", 0.8333, 0.5, 0.1178], ["C", 0.0, 0.8333, 0.1178], ["C", 0.0, 0.3333, 0.1178], ["Si", 0.1667, 0.6667, 0.157], ["Si", 0.3333, 0.0, 0.157], ["Si", 0.1667, 0.1667, 0.157], ["Si", 0.3333, 0.5, 0.157], ["Si", 0.5, 0.8333, 0.157], ["Si", 0.5, 0.3333, 0.157], ["Si", 0.6667, 0.6667, 0.157], ["Si", 0.8333, 0.0, 0.157], ["Si", 0.6667, 0.1667, 0.157], ["Si", 0.8333, 0.5, 0.157], ["Si", 0.0, 0.8333, 0.157], ["Si", 0.0, 0.3333, 0.157], ["C", 1.0, 0.5, 0.17], ["C", 0.1667, 0.8333, 0.17], ["C", 0.0, 0.0, 0.17], ["C", 0.1667, 0.3333, 0.17], ["C", 0.3333, 0.6667, 0.17], ["C", 0.3333, 0.1667, 0.17], ["C", 0.5, 0.5, 0.17], ["C", 0.6667, 0.8333, 0.17], ["C", 0.5, 1.0, 0.17], ["C", 0.6667, 0.3333, 0.17], ["C", 0.8333, 0.6667, 0.17], ["C", 0.8333, 0.1667, 0.17], ["Si", 1.0, 0.5, 0.2093], ["Si", 0.1667, 0.8333, 0.2093], ["Si", 0.0, 0.0, 0.2093], ["Si", 0.1667, 0.3333, 0.2093], ["Si", 0.3333, 0.6667, 0.2093], ["Si", 0.3333, 0.1667, 0.2093], ["Si", 0.5, 0.5, 0.2093], ["Si", 0.6667, 0.8333, 0.2093], ["Si", 0.5, 1.0, 0.2093], ["Si", 0.6667, 0.3333, 0.2093], ["Si", 0.8333, 0.6667, 0.2093], ["Si", 0.8333, 0.1667, 0.2093], ["C", 0.1667, 0.6667, 0.2224], ["C", 0.3333, 0.0, 0.2224], ["C", 0.1667, 0.1667, 0.2224], ["C", 0.3333, 0.5, 0.2224], ["C", 0.5, 0.8333, 0.2224], ["C", 0.5, 0.3333, 0.2224], ["C", 0.6667, 0.6667, 0.2224], ["C", 0.8333, 0.0, 0.2224], ["C", 0.6667, 0.1667, 0.2224], ["C", 0.8333, 0.5, 0.2224], ["C", 0.0, 0.8333, 0.2224], ["C", 0.0, 0.3333, 0.2224], ["H", 0.1667, 0.6667, 0.2447], ["H", 0.3333, 0.0, 0.2447], ["H", 0.1667, 0.1667, 0.2447], ["H", 0.3333, 0.5, 0.2447], ["H", 0.5, 0.8333, 0.2447], ["H", 0.5, 0.3333, 0.2447], ["H", 0.6667, 0.6667, 0.2447], ["H", 0.8333, 0.0, 0.2447], ["H", 0.6667, 0.1667, 0.2447], ["H", 0.8333, 0.5, 0.2447], ["H", 0.0, 0.8333, 0.2447], ["H", 0.0, 0.3333, 0.2447], ["N", 0.9283, 0.6357, 0.7067], ["Ge", 0.7163, 0.8542, 0.7205], ["Si", 0.982, 0.1895, 0.8587], ["O", 0.3505, 0.201, 0.6024], ["O", 0.6186, 0.4941, 0.6459], ["O", 0.6245, 0.33, 0.6991], ["O", 0.2961, 0.6169, 0.8319], ["O", 0.975, 0.2097, 0.7392], ["O", 0.2383, 0.0355, 0.898], ["O", 0.3372, 0.2741, 0.687], ["N", 0.0844, 0.9782, 0.7022], ["Si", 0.463, 0.2943, 0.7092], ["O", 0.5964, 0.8729, 0.8149], ["O", 0.514, 0.1367, 0.9232], ["O", 0.5095, 0.442, 0.7274], ["O", 0.5284, 0.3806, 0.9251], ["O", 0.3759, 0.1493, 0.7292], ["O", 0.4874, 0.4822, 0.6026], ["O", 0.0994, 0.3346, 0.8418], ["Si", 0.5123, 0.5184, 0.9329], ["Ge", 0.8128, 0.4449, 0.6909], ["O", 0.3371, 0.909, 0.6519], ["O", 0.1451, 0.8414, 0.9659], ["O", 0.0178, 0.5128, 0.6042], ["Ge", 0.3143, 0.9497, 0.8443], ["Si", 0.6134, 0.2017, 0.8419], ["O", 0.0743, 0.5663, 0.7485], ["O", 0.5379, 0.2779, 0.8241], ["O", 0.1984, 0.8009, 0.8669], ["Ge", 0.9524, 0.0668, 0.7601], ["O", 0.5031, 0.5142, 0.9671], ["O", 0.3617, 0.2854, 0.869], ["O", 0.8517, 0.4735, 0.6553], ["Ge", 0.6621, 0.9588, 0.669], ["O", 0.3107, 0.6407, 0.9655], ["N", 0.966, 0.9819, 0.6041], ["Ge", 0.1777, 0.5266, 0.6186], ["Si", 0.5148, 0.2516, 0.9445], ["O", 0.4891, 0.0151, 0.6051], ["N", 0.6598, 0.9649, 0.9136], ["O", 0.207, 0.5799, 0.6532], ["O", 0.9835, 0.5215, 0.8756], ["O", 0.1253, 0.082, 0.7627], ["O", 0.905, 0.2426, 0.8804], ["Ge", 0.413, 0.3272, 0.8341], ["O", 0.3272, 0.8775, 0.8132], ["O", 0.251, 0.7319, 0.701], ["O", 0.0722, 0.1278, 0.8749], ["O", 0.8445, 0.1962, 0.9647], ["Si", 0.747, 0.0339, 0.8151], ["O", 0.893, 0.8915, 0.923], ["Ge", 0.9367, 0.7959, 0.6892], ["O", 0.845, 0.8935, 0.7468], ["Si", 0.2193, 0.1236, 0.873], ["Si", 0.4764, 0.0533, 0.6378], ["O", 0.3559, 0.4883, 0.9215], ["O", 0.8306, 0.1413, 0.6033], ["O", 0.168, 0.8508, 0.7441], ["Si", 0.8189, 0.9915, 0.6155], ["O", 0.984, 0.4984, 0.9675], ["O", 0.3707, 0.1857, 0.9651], ["Ge", 0.0586, 0.6252, 0.8456], ["Si", 0.2234, 0.4438, 0.8201], ["Ge", 0.5183, 0.9758, 0.9294], ["O", 0.674, 0.835, 0.966], ["O", 0.1644, 0.072, 0.6463], ["O", 0.0758, 0.4171, 0.9247], ["O", 0.1682, 0.3657, 0.6055], ["N", 0.3596, 0.4145, 0.8122], ["N", 0.5361, 0.7487, 0.7322], ["O", 0.8967, 0.3503, 0.7025], ["O", 0.8374, 0.6555, 0.6033], ["O", 0.6319, 0.6656, 0.9198], ["O", 0.3296, 0.6723, 0.6026], ["O", 0.2725, 0.465, 0.7401], ["Ge", 0.1037, 0.6943, 0.7229], ["O", 0.4749, 0.1995, 0.6451], ["Ge", 0.1899, 0.0183, 0.7346], ["O", 0.6233, 0.0808, 0.6534], ["O", 0.6724, 0.8541, 0.6024], ["Ge", 0.4531, 0.5658, 0.7303], ["Ge", 0.1578, 0.1371, 0.6788], ["O", 0.1743, 0.3355, 0.9679], ["Ge", 0.2314, 0.4819, 0.9447], ["N", 0.7432, 0.0218, 0.7032], ["Ge", 0.2029, 0.8571, 0.9045], ["Ge", 0.3236, 0.7541, 0.6676], ["Ge", 0.9141, 0.3539, 0.9438], ["Ge", 0.9842, 0.8349, 0.947], ["O", 0.1282, 0.4316, 0.7926], ["O", 0.0186, 0.9957, 0.9674], ["O", 0.1533, 0.86, 0.6047], ["Si", 0.8549, 0.3605, 0.8847], ["O", 0.8069, 0.356, 0.9168], ["O", 0.4867, 0.0584, 0.8579], ["O", 0.6544, 0.3218, 0.9664], ["O", 0.6963, 0.1546, 0.8197], ["O", 0.0338, 0.7572, 0.918], ["O", 0.2226, 0.0471, 0.8428], ["Ge", 0.7166, 0.8521, 0.9293], ["Ge", 0.2062, 0.542, 0.7637], ["O", 0.8061, 0.9731, 0.6486], ["O", 0.8562, 0.0568, 0.8408], ["Ge", 0.4079, 0.7684, 0.8093], ["O", 0.6595, 0.3457, 0.6026], ["N", 0.9413, 0.7721, 0.6518], ["Ge", 0.5118, 0.3448, 0.6215], ["O", 0.3431, 0.8402, 0.9171], ["O", 0.8454, 0.6841, 0.9664], ["O", 0.5029, 0.7871, 0.6697], ["O", 0.7173, 0.318, 0.8645], ["O", 0.7612, 0.7664, 0.6946], ["Ge", 0.8036, 0.5915, 0.638], ["O", 0.8487, 0.0696, 0.7882], ["Ge", 0.0546, 0.9142, 0.6271], ["O", 0.3604, 0.7007, 0.7762], ["O", 0.0514, 0.221, 0.6813], ["O", 0.4957, 0.9807, 0.9663], ["Ge", 0.9133, 0.1969, 0.7049]]}, "structure_after_r2scan": {"lattice_angstrom": [[9.228, 5.328, 0.0], [-9.228, 5.328, 0.0], [0.0, 0.0, 48.113]], "sites_fractional": [["Si", 0.0009, 0.5019, 0.5698], ["Si", 0.1635, 0.8379, 0.5707], ["Si", 0.9959, 0.9959, 0.5693], ["Si", 0.1668, 0.3372, 0.571], ["Si", 0.3341, 0.6696, 0.5688], ["Si", 0.3362, 0.1731, 0.5696], ["Si", 0.4969, 0.496, 0.5698], ["Si", 0.6648, 0.8334, 0.5688], ["Si", 0.4975, 0.003, 0.5715], ["Si", 0.6656, 0.3343, 0.569], ["Si", 0.8308, 0.6617, 0.5701], ["Si", 0.8332, 0.1638, 0.5698], ["C", 0.1658, 0.6702, 0.5568], ["C", 0.3315, 0.0012, 0.5571], ["C", 0.1639, 0.1673, 0.5577], ["C", 0.332, 0.5005, 0.5563], ["C", 0.4987, 0.8362, 0.5569], ["C", 0.5004, 0.3337, 0.5548], ["C", 0.6645, 0.6649, 0.5572], ["C", 0.8318, 0.9986, 0.5552], ["C", 0.6659, 0.1655, 0.5574], ["C", 0.8338, 0.4984, 0.5563], ["C", 0.996, 0.8299, 0.5562], ["C", 0.9983, 0.3328, 0.5571], ["Si", 0.1666, 0.668, 0.5176], ["Si", 0.3335, 0.0005, 0.5179], ["Si", 0.1665, 0.1675, 0.518], ["Si", 0.3333, 0.5, 0.5175], ["Si", 0.5, 0.8345, 0.5176], ["Si", 0.5004, 0.3338, 0.5169], ["Si", 0.6667, 0.6665, 0.5178], ["Si", 0.8337, 0.0001, 0.517], ["Si", 0.6666, 0.1665, 0.5179], ["Si", 0.834, 0.5001, 0.5174], ["Si", 0.9996, 0.8328, 0.5174], ["Si", 1.0, 0.3333, 0.5177], ["C", 0.1667, 0.5, 0.5043], ["C", 0.3333, 0.8333, 0.5043], ["C", 0.1667, 1.0, 0.5043], ["C", 0.3333, 0.3333, 0.5043], ["C", 0.5, 0.6667, 0.5043], ["C", 0.5, 0.1667, 0.5043], ["C", 0.6667, 0.5, 0.5043], ["C", 0.8333, 0.8333, 0.5043], ["C", 0.6667, 1.0, 0.5043], ["C", 0.8333, 0.3333, 0.5043], ["C", 0.0, 0.6667, 0.5043], ["C", 0.0, 0.1667, 0.5043], ["Si", 0.1667, 0.5, 0.4649], ["Si", 0.3333, 0.8333, 0.4649], ["Si", 0.1667, 1.0, 0.4649], ["Si", 0.3333, 0.3333, 0.4649], ["Si", 0.5, 0.6667, 0.4649], ["Si", 0.5, 0.1667, 0.4649], ["Si", 0.6667, 0.5, 0.4649], ["Si", 0.8333, 0.8333, 0.4649], ["Si", 0.6667, 1.0, 0.4649], ["Si", 0.8333, 0.3333, 0.4649], ["Si", 0.0, 0.6667, 0.4649], ["Si", 0.0, 0.1667, 0.4649], ["C", 0.1667, 0.6667, 0.4518], ["C", 0.3333, 0.0, 0.4518], ["C", 0.1667, 0.1667, 0.4518], ["C", 0.3333, 0.5, 0.4518], ["C", 0.5, 0.8333, 0.4518], ["C", 0.5, 0.3333, 0.4518], ["C", 0.6667, 0.6667, 0.4518], ["C", 0.8333, 0.0, 0.4518], ["C", 0.6667, 0.1667, 0.4518], ["C", 0.8333, 0.5, 0.4518], ["C", 0.0, 0.8333, 0.4518], ["C", 0.0, 0.3333, 0.4518], ["Si", 0.1667, 0.6667, 0.4126], ["Si", 0.3333, 0.0, 0.4126], ["Si", 0.1667, 0.1667, 0.4126], ["Si", 0.3333, 0.5, 0.4126], ["Si", 0.5, 0.8333, 0.4126], ["Si", 0.5, 0.3333, 0.4126], ["Si", 0.6667, 0.6667, 0.4126], ["Si", 0.8333, 0.0, 0.4126], ["Si", 0.6667, 0.1667, 0.4126], ["Si", 0.8333, 0.5, 0.4126], ["Si", 0.0, 0.8333, 0.4126], ["Si", 0.0, 0.3333, 0.4126], ["C", 1.0, 0.5, 0.3996], ["C", 0.1667, 0.8333, 0.3996], ["C", 0.0, 0.0, 0.3996], ["C", 0.1667, 0.3333, 0.3996], ["C", 0.3333, 0.6667, 0.3996], ["C", 0.3333, 0.1667, 0.3996], ["C", 0.5, 0.5, 0.3996], ["C", 0.6667, 0.8333, 0.3996], ["C", 0.5, 1.0, 0.3996], ["C", 0.6667, 0.3333, 0.3996], ["C", 0.8333, 0.6667, 0.3996], ["C", 0.8333, 0.1667, 0.3996], ["Si", 1.0, 0.5, 0.3603], ["Si", 0.1667, 0.8333, 0.3603], ["Si", 0.0, 0.0, 0.3603], ["Si", 0.1667, 0.3333, 0.3603], ["Si", 0.3333, 0.6667, 0.3603], ["Si", 0.3333, 0.1667, 0.3603], ["Si", 0.5, 0.5, 0.3603], ["Si", 0.6667, 0.8333, 0.3603], ["Si", 0.5, 1.0, 0.3603], ["Si", 0.6667, 0.3333, 0.3603], ["Si", 0.8333, 0.6667, 0.3603], ["Si", 0.8333, 0.1667, 0.3603], ["C", 0.1667, 0.6667, 0.3471], ["C", 0.3333, 0.0, 0.3471], ["C", 0.1667, 0.1667, 0.3471], ["C", 0.3333, 0.5, 0.3471], ["C", 0.5, 0.8333, 0.3471], ["C", 0.5, 0.3333, 0.3471], ["C", 0.6667, 0.6667, 0.3471], ["C", 0.8333, 0.0, 0.3471], ["C", 0.6667, 0.1667, 0.3471], ["C", 0.8333, 0.5, 0.3471], ["C", 0.0, 0.8333, 0.3471], ["C", 0.0, 0.3333, 0.3471], ["H", 0.1667, 0.6667, 0.3249], ["H", 0.3333, 0.0, 0.3249], ["H", 0.1667, 0.1667, 0.3249], ["H", 0.3333, 0.5, 0.3249], ["H", 0.5, 0.8333, 0.3249], ["H", 0.5, 0.3333, 0.3249], ["H", 0.6667, 0.6667, 0.3249], ["H", 0.8333, 0.0, 0.3249], ["H", 0.6667, 0.1667, 0.3249], ["H", 0.8333, 0.5, 0.3249], ["H", 0.0, 0.8333, 0.3249], ["H", 0.0, 0.3333, 0.3249], ["Si", 0.9976, 0.5003, 0.0011], ["Si", 0.1649, 0.8356, 0.999], ["Si", 0.0047, 0.9993, 1.0], ["Si", 0.17, 0.3327, 0.0013], ["Si", 0.3302, 0.6617, 0.9994], ["Si", 0.3402, 0.1684, 0.9987], ["Si", 0.5028, 0.5029, 0.0004], ["Si", 0.6699, 0.8334, 0.9992], ["Si", 0.5007, 0.9946, 0.9998], ["Si", 0.6651, 0.3312, 0.0002], ["Si", 0.8359, 0.669, 0.0], ["Si", 0.8373, 0.171, 0.999], ["C", 0.1661, 0.6676, 0.0125], ["C", 0.3347, 0.9994, 0.0123], ["C", 0.171, 0.166, 0.0127], ["C", 0.3349, 0.4997, 0.0138], ["C", 0.4992, 0.8281, 0.0126], ["C", 0.5011, 0.3346, 0.0132], ["C", 0.6686, 0.6675, 0.0132], ["C", 0.8358, 0.0025, 0.012], ["C", 0.6672, 0.1644, 0.0127], ["C", 0.8304, 0.4986, 0.0132], ["C", 0.0, 0.8323, 0.0143], ["C", 0.0019, 0.3343, 0.0134], ["Si", 0.167, 0.6676, 0.0519], ["Si", 0.3335, 0.0001, 0.0517], ["Si", 0.1681, 0.1666, 0.052], ["Si", 0.3341, 0.5006, 0.0524], ["Si", 0.4999, 0.8321, 0.0519], ["Si", 0.5003, 0.3338, 0.0522], ["Si", 0.6674, 0.6672, 0.0521], ["Si", 0.834, 0.0009, 0.0516], ["Si", 0.6671, 0.1664, 0.0519], ["Si", 0.8326, 0.5001, 0.0522], ["Si", 0.0003, 0.8334, 0.0525], ["Si", 0.0003, 0.3335, 0.0523], ["C", 0.1667, 0.5, 0.0653], ["C", 0.3333, 0.8333, 0.0653], ["C", 0.1667, 1.0, 0.0653], ["C", 0.3333, 0.3333, 0.0653], ["C", 0.5, 0.6667, 0.0653], ["C", 0.5, 0.1667, 0.0653], ["C", 0.6667, 0.5, 0.0653], ["C", 0.8333, 0.8333, 0.0653], ["C", 0.6667, 1.0, 0.0653], ["C", 0.8333, 0.3333, 0.0653], ["C", 0.0, 0.6667, 0.0653], ["C", 0.0, 0.1667, 0.0653], ["Si", 0.1667, 0.5, 0.1047], ["Si", 0.3333, 0.8333, 0.1047], ["Si", 0.1667, 1.0, 0.1047], ["Si", 0.3333, 0.3333, 0.1047], ["Si", 0.5, 0.6667, 0.1047], ["Si", 0.5, 0.1667, 0.1047], ["Si", 0.6667, 0.5, 0.1047], ["Si", 0.8333, 0.8333, 0.1047], ["Si", 0.6667, 1.0, 0.1047], ["Si", 0.8333, 0.3333, 0.1047], ["Si", 0.0, 0.6667, 0.1047], ["Si", 0.0, 0.1667, 0.1047], ["C", 0.1667, 0.6667, 0.1178], ["C", 0.3333, 0.0, 0.1178], ["C", 0.1667, 0.1667, 0.1178], ["C", 0.3333, 0.5, 0.1178], ["C", 0.5, 0.8333, 0.1178], ["C", 0.5, 0.3333, 0.1178], ["C", 0.6667, 0.6667, 0.1178], ["C", 0.8333, 0.0, 0.1178], ["C", 0.6667, 0.1667, 0.1178], ["C", 0.8333, 0.5, 0.1178], ["C", 0.0, 0.8333, 0.1178], ["C", 0.0, 0.3333, 0.1178], ["Si", 0.1667, 0.6667, 0.157], ["Si", 0.3333, 0.0, 0.157], ["Si", 0.1667, 0.1667, 0.157], ["Si", 0.3333, 0.5, 0.157], ["Si", 0.5, 0.8333, 0.157], ["Si", 0.5, 0.3333, 0.157], ["Si", 0.6667, 0.6667, 0.157], ["Si", 0.8333, 0.0, 0.157], ["Si", 0.6667, 0.1667, 0.157], ["Si", 0.8333, 0.5, 0.157], ["Si", 0.0, 0.8333, 0.157], ["Si", 0.0, 0.3333, 0.157], ["C", 1.0, 0.5, 0.17], ["C", 0.1667, 0.8333, 0.17], ["C", 0.0, 0.0, 0.17], ["C", 0.1667, 0.3333, 0.17], ["C", 0.3333, 0.6667, 0.17], ["C", 0.3333, 0.1667, 0.17], ["C", 0.5, 0.5, 0.17], ["C", 0.6667, 0.8333, 0.17], ["C", 0.5, 1.0, 0.17], ["C", 0.6667, 0.3333, 0.17], ["C", 0.8333, 0.6667, 0.17], ["C", 0.8333, 0.1667, 0.17], ["Si", 1.0, 0.5, 0.2093], ["Si", 0.1667, 0.8333, 0.2093], ["Si", 0.0, 0.0, 0.2093], ["Si", 0.1667, 0.3333, 0.2093], ["Si", 0.3333, 0.6667, 0.2093], ["Si", 0.3333, 0.1667, 0.2093], ["Si", 0.5, 0.5, 0.2093], ["Si", 0.6667, 0.8333, 0.2093], ["Si", 0.5, 1.0, 0.2093], ["Si", 0.6667, 0.3333, 0.2093], ["Si", 0.8333, 0.6667, 0.2093], ["Si", 0.8333, 0.1667, 0.2093], ["C", 0.1667, 0.6667, 0.2224], ["C", 0.3333, 0.0, 0.2224], ["C", 0.1667, 0.1667, 0.2224], ["C", 0.3333, 0.5, 0.2224], ["C", 0.5, 0.8333, 0.2224], ["C", 0.5, 0.3333, 0.2224], ["C", 0.6667, 0.6667, 0.2224], ["C", 0.8333, 0.0, 0.2224], ["C", 0.6667, 0.1667, 0.2224], ["C", 0.8333, 0.5, 0.2224], ["C", 0.0, 0.8333, 0.2224], ["C", 0.0, 0.3333, 0.2224], ["H", 0.1667, 0.6667, 0.2447], ["H", 0.3333, 0.0, 0.2447], ["H", 0.1667, 0.1667, 0.2447], ["H", 0.3333, 0.5, 0.2447], ["H", 0.5, 0.8333, 0.2447], ["H", 0.5, 0.3333, 0.2447], ["H", 0.6667, 0.6667, 0.2447], ["H", 0.8333, 0.0, 0.2447], ["H", 0.6667, 0.1667, 0.2447], ["H", 0.8333, 0.5, 0.2447], ["H", 0.0, 0.8333, 0.2447], ["H", 0.0, 0.3333, 0.2447], ["N", 0.9354, 0.6048, 0.7061], ["Ge", 0.7148, 0.8202, 0.7198], ["Si", 0.985, 0.162, 0.8602], ["O", 0.3498, 0.1946, 0.6026], ["O", 0.6189, 0.4816, 0.6462], ["O", 0.6279, 0.2945, 0.6996], ["O", 0.3015, 0.5849, 0.8331], ["O", 0.9672, 0.1752, 0.7413], ["O", 0.2455, 0.0133, 0.8984], ["O", 0.3422, 0.2434, 0.6899], ["N", 0.0918, 0.9457, 0.703], ["Si", 0.4683, 0.2569, 0.7113], ["O", 0.601, 0.8379, 0.8166], ["O", 0.516, 0.1303, 0.9233], ["O", 0.5189, 0.4014, 0.7307], ["O", 0.5271, 0.3732, 0.9246], ["O", 0.3799, 0.1082, 0.7304], ["O", 0.4873, 0.474, 0.6029], ["O", 0.0985, 0.303, 0.8421], ["Si", 0.5113, 0.5109, 0.9329], ["Ge", 0.8149, 0.4147, 0.6906], ["O", 0.3392, 0.8946, 0.6516], ["O", 0.1479, 0.8398, 0.9656], ["O", 0.0172, 0.5085, 0.604], ["Ge", 0.3208, 0.921, 0.8457], ["Si", 0.6186, 0.1711, 0.8418], ["O", 0.0872, 0.5283, 0.7463], ["O", 0.5424, 0.2479, 0.8245], ["O", 0.203, 0.7744, 0.8686], ["Ge", 0.9508, 0.0304, 0.761], ["O", 0.5036, 0.5099, 0.9668], ["O", 0.3662, 0.2605, 0.8688], ["O", 0.8464, 0.4501, 0.6548], ["Ge", 0.6619, 0.9417, 0.6691], ["O", 0.3131, 0.6397, 0.9654], ["N", 0.9672, 0.9737, 0.6046], ["Ge", 0.1758, 0.5195, 0.6184], ["Si", 0.5149, 0.246, 0.9446], ["O", 0.4915, 0.0076, 0.6051], ["N", 0.6573, 0.9534, 0.914], ["O", 0.2042, 0.5678, 0.6532], ["O", 0.9881, 0.4974, 0.876], ["O", 0.124, 0.0464, 0.763], ["O", 0.9171, 0.2207, 0.8829], ["Ge", 0.416, 0.2968, 0.8336], ["O", 0.333, 0.846, 0.8149], ["O", 0.2607, 0.7227, 0.7012], ["O", 0.0767, 0.0981, 0.875], ["O", 0.8454, 0.1905, 0.9646], ["Si", 0.7493, 0.0002, 0.8166], ["O", 0.8941, 0.8835, 0.9227], ["Ge", 0.9436, 0.7673, 0.6895], ["O", 0.8405, 0.8598, 0.7468], ["Si", 0.2259, 0.0987, 0.873], ["Si", 0.4782, 0.041, 0.638], ["O", 0.3567, 0.4847, 0.9214], ["O", 0.8356, 0.1373, 0.6034], ["O", 0.1631, 0.8117, 0.746], ["Si", 0.822, 0.9868, 0.6158], ["O", 0.9819, 0.4957, 0.9674], ["O", 0.3706, 0.1805, 0.9649], ["Ge", 0.0624, 0.6003, 0.8462], ["Si", 0.2248, 0.4128, 0.821], ["Ge", 0.5169, 0.9696, 0.9306], ["O", 0.6717, 0.8318, 0.9659], ["O", 0.1658, 0.0536, 0.6473], ["O", 0.079, 0.419, 0.9251], ["O", 0.1671, 0.36, 0.6052], ["N", 0.3587, 0.3813, 0.8118], ["N", 0.5319, 0.7072, 0.7299], ["O", 0.9007, 0.319, 0.7004], ["O", 0.8347, 0.6474, 0.6036], ["O", 0.6319, 0.6583, 0.9194], ["O", 0.3277, 0.6662, 0.6027], ["O", 0.2839, 0.4248, 0.7436], ["Ge", 0.109, 0.663, 0.723], ["O", 0.4766, 0.1874, 0.6448], ["Ge", 0.1923, 0.9812, 0.7359], ["O", 0.6234, 0.0657, 0.6541], ["O", 0.6739, 0.8523, 0.6025], ["Ge", 0.4621, 0.5258, 0.7323], ["Ge", 0.1634, 0.1084, 0.6809], ["O", 0.1754, 0.3326, 0.9677], ["Ge", 0.2343, 0.4803, 0.945], ["N", 0.7421, 0.9907, 0.7035], ["Ge", 0.2019, 0.8338, 0.9057], ["Ge", 0.3271, 0.7402, 0.6675], ["Ge", 0.917, 0.35, 0.9444], ["Ge", 0.9866, 0.829, 0.9475], ["O", 0.1306, 0.4064, 0.7937], ["O", 0.0169, 0.9904, 0.9669], ["O", 0.1538, 0.8524, 0.6044], ["Si", 0.8614, 0.3355, 0.8852], ["O", 0.8066, 0.3361, 0.9166], ["O", 0.4937, 0.0313, 0.859], ["O", 0.6548, 0.3187, 0.9661], ["O", 0.6943, 0.1186, 0.819], ["O", 0.0304, 0.7426, 0.9184], ["O", 0.2309, 0.0204, 0.843], ["Ge", 0.7178, 0.8414, 0.9301], ["Ge", 0.216, 0.5108, 0.7646], ["O", 0.8094, 0.9644, 0.6488], ["O", 0.8535, 0.0295, 0.8434], ["Ge", 0.4128, 0.7358, 0.8107], ["O", 0.6598, 0.3401, 0.6025], ["N", 0.946, 0.7521, 0.6517], ["Ge", 0.5113, 0.3347, 0.6217], ["O", 0.3479, 0.8253, 0.9182], ["O", 0.8446, 0.6805, 0.9663], ["O", 0.5049, 0.7688, 0.6683], ["O", 0.7292, 0.2881, 0.8634], ["O", 0.7671, 0.7358, 0.6945], ["Ge", 0.804, 0.5746, 0.638], ["O", 0.8557, 0.03, 0.7907], ["Ge", 0.0525, 0.9, 0.6274], ["O", 0.3676, 0.6723, 0.7771], ["O", 0.0576, 0.1916, 0.6845], ["O", 0.497, 0.9784, 0.9667], ["Ge", 0.9133, 0.165, 0.7063]]}, "definitions": "The barrier for holes is the channel's valence edge less the insulator's, and that for electrons is the insulator's conduction edge less the channel's. By our own rule, the glass's valence edge passes over one filled level for every 20 anions, which in oxides usually puts it 0.2 to 0.7 eV under the highest, and with nitrogen can put it further. Its conduction edge passes over up to as many empty levels that are spread over fewer than ten atoms.", "run_times": ["r²SCAN and HSE06 on the channel's crystal (8 atoms): 8 s on 16 vCPUs (Intel Xeon).", "melt, quench and vibrations of the glass with PET-MAD, 6 runs (116 atoms): 2,168 to 2,558 s each on 4 vCPUs (AMD EPYC).", "r²SCAN relaxation of the glass in the DFT code, 5 runs (116 atoms): 265 to 1,025 s each on 16 vCPUs (Intel Xeon).", "levels of the glass in the DFT code, once with HSE06 and twice with dielectric-dependent PBE0, 5 runs (116 atoms): 585 to 1,162 s each on 16 vCPUs (Intel Xeon).", "r²SCAN relaxation of the glass in the DFT code, with no result: 344 s on 16 vCPUs (Intel Xeon).", "melt and quench of the insulator on the channel with PET-MAD, 10 runs (287 atoms): 1,074 to 1,807 s each on 16 vCPUs (AMD EPYC, Intel Xeon).", "r²SCAN relaxation of the stack in the DFT code, 10 runs (383 atoms): 237 to 685 s each on 16 vCPUs (Intel Xeon)."]}